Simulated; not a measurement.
{"formula": "C7H5Br2O2Re", "space_group": "P2_1/m", "property": "Bader charges", "method": {"name": "r²SCAN+rVV10, with Bader's analysis of the density", "program": "our DFT code", "known_error": "In our tests on over 100 crystals, our DFT code's and VASP's mean charges of an element differed by 0.01 e in the median, and by about 0.3 e at most, in perchlorates, where our DFT code's match a calculation with all the electrons."}, "notes": ["Sites are numbered by element in the order of the structure's list, and are given only where an element's atoms differ by 0.05 e or more.", "A Bader charge is not an oxidation state: in a salt it's usually smaller, and in an alloy it also counts how the atoms share the space.", "Our own script averages the atoms' charges, and gives any maximum of the density on a bond between two like atoms of a non-metal or metalloid to those atoms.", "The values leave out spin–orbit coupling."], "caution": "The crystal's structure or ground state is in some doubt; see the notes after the results.", "structure": {"cell": {"a": 6.211, "b": 12.187, "c": 6.371, "beta": 108.69}, "sites": [["Re", "2e", 0.0079, 0.25, 0.4667], ["H", "2e", 0.8354, 0.25, 0.8393], ["H", "4f", 0.261, 0.571, 0.4243], ["H", "4f", 0.4238, 0.6398, 0.8479], ["C", "2e", 0.77, 0.25, 0.6605], ["C", "4f", 0.2209, 0.1498, 0.6548], ["C", "4f", 0.2811, 0.6553, 0.4798], ["C", "4f", 0.3733, 0.6923, 0.7041], ["O", "4f", 0.3497, 0.0898, 0.7682], ["Br", "4f", 0.0833, 0.1113, 0.188]], "relaxed_in": "r²SCAN+rVV10", "starting_structure": "a measured one from the Crystallography Open Database"}, "values": {"mean_charges_e": {"Re": 1.4, "H": 0.15, "C": 0.17, "O": -1.19, "Br": -0.47}, "charges_of_unlike_sites_e": {"C1": -0.16, "C2": 0.94, "C3": -0.16, "C4": -0.11}, "mean_basin_volumes_Å3": {"Re": 14.1, "H": 5.9, "C": 10.1, "O": 20.1, "Br": 35.9}}, "ground_state": {"method": "r²SCAN+rVV10", "program": "our DFT code", "energy_above_hull_meV_per_atom": 222, "magnetic_order": "none"}, "notes_on_the_results": {"notes": ["The remaining notes are on the crystal's structure and ground state.", "Its volume ends 6% smaller than in the measured structure from which it began. The calculation leaves out thermal and zero-point expansion.", "In our tests on crystals of molecules, so narrow a gap in r²SCAN+rVV10 was typically 25 to 40% narrower than HSE06's."]}, "run_times": {"this_property": ["Our DFT code, r²SCAN+rVV10 single point with Bader charges (34 atoms, 105 k-points): 24 s on 16 vCPUs (AMD EPYC)."]}}